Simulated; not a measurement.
{"formula": "TbB4", "space_group": "P4/mbm", "property": "the elastic constants, and the bulk, shear and Young's moduli, in a hybrid", "method": {"name": "small strains in a hybrid, starting from the crystal as relaxed in B3LYP", "program": "dft", "run_in": "B3LYP", "as_run": ["The DFT code strained the relaxed crystal in B3LYP. Its stresses are corrected for a coarse k-mesh by runs of r²SCAN. r²SCAN has next to no gap there, so that correction is rough. With unscreened exchange a metal's shear constants may be further off."], "in_general": "The crystal is strained slightly along each independent direction, in the hybrid that relaxed it and its own magnetic order. Each cell's atoms are relaxed on a coarse k-mesh, and r²SCAN's change of stress on a fine one corrects for that, except in a magnetic or correlated insulator, or where a strain nearly closes r²SCAN's gap. The moduli are Hill's means at 0 K. The DFT code relaxes the crystal and each strained cell's atoms, and gives the stresses. Our own scripts combine them and fit the constants.", "caveats": ["Those differ slightly, which adds to the error of any difference between the runs, and can by itself fail a check.", "Our PAW files hold the 4f electrons of Tb in the core, as those of a trivalent ion, so its 4f moments and levels are left out unless a method treats that shell by name."]}, "caution": "Some of these results are doubtful; see the notes after them.", "structure": {"cell": {"a": 7.127, "c": 4.052}, "sites": [["Tb", "4g", 0.1792, 0.6792, 0], ["B", "4e", 0, 0, 0.2043], ["B", "4h", 0.4128, 0.9128, 0.5], ["B", "8j", 0.0384, 0.1748, 0.5]], "relaxed_in": "B3LYP", "starting_structure": "a measured one from the Crystallography Open Database"}, "values": {"bulk_modulus_in_GPa": 180, "shear_modulus_in_GPa": 144, "Young's_modulus_in_GPa": 341}, "notes_on_the_results": {"notes": ["The DFT code strained the relaxed crystal in B3LYP. Its stresses are corrected for a coarse k-mesh by runs of r²SCAN. r²SCAN has next to no gap there, so that correction is rough. With unscreened exchange a metal's shear constants may be further off.", "Elastic constants in GPa (atoms relaxed under strains of about 2%, x along a and y in the plane of a and b): C₁₁ = 452, C₁₂ = 72.7, C₁₃ = 33.9, C₃₃ = 437, C₄₄ = 106, C₆₆ = 136.", "A polycrystal, by Hill's mean: bulk modulus 180 GPa, shear modulus 144 GPa, Young's modulus 341 GPa, Poisson's ratio 0.18.", "With 108 k-points on the coarse mesh in place of 54, the bulk and shear moduli are 180 and 145 GPa, and single strains' stiffnesses move by up to 3%.", "Held at the hybrid's lattice and not its own, and with its atoms relaxed, r²SCAN gives a bulk modulus of 179 GPa and a shear modulus of 149 GPa."], "on_the_method": {"caveats": ["With 108 k-points on the coarse mesh in place of 54, the bulk and shear moduli are 180 and 145 GPa, and single strains' stiffnesses move by up to 3%."]}}, "run_times": {"this_calculation": ["r²SCAN relaxation in a fixed cell for the elastic constants, 5 runs (20 atoms, 896 k-points): from 1.9 min (6 steps) to 3.4 min (5 steps) on 16 vCPUs (Intel Xeon), summing to 13 min.", "B3LYP relaxation in a fixed cell for the elastic constants, 4 runs (20 atoms, 54 k-points): from 5.1 min (5 steps) to 12 min (7 steps) on 16 vCPUs (Intel Xeon), summing to 35 min.", "r²SCAN single point for the elastic constants, 8 runs (20 atoms): from 13 s (54 k-points) to 22 s (108 k-points) on 4 vCPUs (Intel Xeon), summing to 2.3 min.", "r²SCAN single point for the elastic constants, 4 runs (20 atoms, 896 k-points): 8 to 80 s each on 16 vCPUs, summing to 3.1 min.", "B3LYP single point for the elastic constants, 4 runs (20 atoms, 108 k-points): 6.0 to 6.6 min each on 16 vCPUs (Intel Xeon), summing to 26 min.", "Together these used 21 vCPU-hours."]}}